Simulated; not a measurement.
{"formula": "Rb2TiVS4", "space_group": "Fddd", "property": "band gap", "method": {"name": "HSE06, without phonons or spin–orbit coupling", "program": "dft", "known_error": "In our tests on 44 magnetic insulators of 3d metals, HSE06 missed the measured gap, mostly an edge of absorption, by 0.7 eV on average, and was usually too wide."}, "notes": ["The least direct gap is taken within one spin.", "HSE06's band edges were sought on its k-mesh, at points where the ground state's bands lie at or near their edges, and where its own levels pointed to a narrower gap. So a place that symmetry doesn't fix is usually taken from those bands, and is only rough.", "HSE06 can open a false gap in a magnetic chalcogenide, pnictide or intermetallic compound of V, Cr, Fe, Co or Ni that is really a metal, or make a real gap far too wide: in one of our tests three times the measured one.", "Coordinates of k are in the reciprocal axes of the conventional cell.", "The remaining notes are on the crystal's structure and ground state.", "r²SCAN+rVV10 can choose the wrong magnetic order, or give one to a crystal that really has none."], "caution": "The crystal's structure or ground state is in some doubt; see the notes after the results.", "structure": {"origin_choice": 2, "cell": {"a": 5.863, "b": 13.231, "c": 23.28}, "sites": [["Rb", "16g", 0.125, 0.125, 0.4484], ["Ti", "8a", 0.125, 0.125, 0.125], ["V", "8b", 0.125, 0.125, 0.625], ["S", "32h", 0.125, 0.2779, 0.9275]], "relaxed_in": "r²SCAN+rVV10", "starting_structure": "a calculated one from the Alexandria database"}, "values": {"band_gap_eV": 1.7, "gap_type": "between opposite spins", "valence_top_at": "near k = (0.52, 0.01, 0.07)", "conduction_bottom_at": "Γ", "least_direct_gap_eV": 1.82, "least_direct_gap_at": "near k = (0.52, 0.01, 0.07)"}, "ground_state": {"method": "r²SCAN+rVV10", "program": "dft", "energy_above_hull_meV_per_atom": 90, "band_gap_eV": 0.48, "magnetic_order": "ferromagnetic", "kind_of_order_is_decided_in_this_method": false}, "notes_on_the_results": {"notes": ["The valence top is in the majority spin, and the conduction bottom in the other.", "The remaining notes are on the crystal's structure and ground state.", "The magnetic order is undecided, since the lowest states are too close to rank with confidence.", "The gap depends on the order: in r²SCAN+rVV10 and on the same k-points, another state, with opposed spins and no net moment, has a gap that is 0.07 eV wider."]}, "run_times": {"this_property": ["HSE06 single point with band energies (16 atoms, 24 k-points, bands at 3 k-points, spin-polarised): 61 s on 16 vCPUs (Intel Xeon)."]}}